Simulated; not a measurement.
{"formula": "MgHf6Rh5", "space_group": "Immm", "property": "orbital make-up of the electronic states", "method": {"name": "r²SCAN, with Löwdin's projections of the states", "program": "our DFT code", "known_error": "In our tests on 61 crystals, our DFT code and VASP agreed within 0.05 eV on a centre and 1 point on a share nine times in ten, but another choice of orbitals often changes a share by 10 to 60% of itself, and typically moves a centre by 0.1 eV, or by 0.3 for an early metal's d and 0.7 for a metal's p."}, "notes": ["Our DFT code projects the states on free atoms' orbitals, made orthogonal by Löwdin's method, and our own script averages over energy, so counts and shares are approximate.", "A shell's centre is the mean energy of the middle 80% of its filled states, over all its element's atoms, and its marks are the means around their 10% and 90% points. Its count includes its share of the bonds, so a formally empty shell has one too.", "Energies are from the Fermi level, and states are counted down to −12 eV, or −17 for Hf 5d. A shell may have gaps between its marks, so its centre is a mean and needn't be a level. Weight in a distant band can pull a mark far out, and the centre too.", "Densities of states are of both spins, and are converged to about 5%, except beside narrow peaks and in dips. Those at the Fermi level are averaged over about 0.1 eV, so beside a steep edge they take in its tail.", "The rest of the states lies in shells that aren't named, such as most elements' outer s, or in no orbital, as between the atoms. Most metals' empty p shells aren't projected on, so their neighbours' counts and shares take in part of that weight.", "These states are calculated without spin–orbit coupling, which would split Hf 5d."], "structure": {"cell": {"a": 4.592, "b": 6.516, "c": 14.245}, "sites": [["Mg", "2a", 0, 0, 0], ["Hf", "4h", 0, 0.2377, 0.5], ["Hf", "8l", 0, 0.2509, 0.1711], ["Rh", "2d", 0.5, 0, 0.5], ["Rh", "4i", 0, 0, 0.33], ["Rh", "4j", 0.5, 0, 0.1431]], "relaxed_in": "r²SCAN", "starting_structure": "a calculated one from the Alexandria database"}, "values": {"filled_shells": {"Hf 5d": {"electrons_per_atom": 3.0, "centre_eV": -2.8, "lower_mark_eV": -4.8, "upper_mark_eV": -0.4}, "Rh 4d": {"electrons_per_atom": 8.3, "centre_eV": -3.26, "lower_mark_eV": -4.6, "upper_mark_eV": -1.7}}, "states_at_the_fermi_level_per_eV_per_atom": 0.57, "mean_states_per_eV_per_atom_in_ranges_from_the_fermi_level": {"−1.5 to 0 eV": 0.55, "−0.3 to 0 eV": 0.75, "0 to 0.3 eV": 0.68, "0 to 1.5 eV": 0.91}, "shares_at_the_fermi_level_percent": {"Hf 5d": 53, "Rh 4d": 29, "the rest": 17}, "states_at_the_fermi_level_per_eV_per_atom_of_its_element": {"Hf 5d": 0.61, "Rh 4d": 0.4}}, "ground_state": {"method": "r²SCAN", "program": "our DFT code", "energy_above_hull_meV_per_atom": 99, "magnetic_order": "none"}, "notes_on_the_results": {"notes": ["Within 1.5 eV of the Fermi level the density of states, per eV and atom and averaged over about 0.1 eV, is highest (1.18) at +1.25 eV. Within 1.5 eV of the Fermi level it is lowest (0.39) at −1.00 eV."]}, "run_times": {"this_property": ["Our DFT code, r²SCAN single point with density of states (12 atoms, 8×8×8 k-mesh, 15×15×15 k-mesh for the density of states): 2.8 min on 16 vCPUs (Intel Xeon)."]}}